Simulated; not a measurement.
{"formula": "YFe3", "space_group": "R-3m", "property": "relaxed structure and ground state", "method": {"name": "PBE+D3", "program": "dft", "in_general": "The crystal is relaxed with density functional theory in a plane-wave PAW code, using PBE+D3, with spin. That is PBE, a GGA functional, with the D3(BJ) correction for dispersion forces. DFT starts from a learned potential's guess (PET-MAD or PET-OMat) where that lies near the starting structure, and from the starting structure too where the guess goes far. A few collinear magnetic orders are tried wherever a moment survives, and the relaxation keeps the starting symmetry unless such an order lowers it. All this is at 0 K, for perfectly ordered crystals, without zero-point energy, spin–orbit coupling or a Hubbard U."}, "structure": {"cell": {"a": 5.024, "c": 23.983}, "sites": [["Y", "3a", 0, 0, 0], ["Y", "6c", 0, 0, 0.1419], ["Fe", "3b", 0, 0, 0.5], ["Fe", "6c", 0, 0, 0.3327], ["Fe", "18h", 0.1666, 0.8334, 0.4146]], "relaxed_in": "PBE+D3", "starting_structure": "a calculated one from the Materials Project", "before_relaxation": {"space_group": "R-3m", "cell": {"a": 5.147, "c": 24.315}, "sites": [["Y", "3a", 0, 0, 0], ["Y", "6c", 0, 0, 0.142], ["Fe", "3b", 0, 0, 0.5], ["Fe", "6c", 0, 0, 0.3326], ["Fe", "18h", 0.166, 0.834, 0.4143]]}}, "values": {"volume_Å3_per_atom": 14.56, "density_g_per_cm3": 7.31, "formation_energy_eV_per_atom": -0.079, "band_gap_eV": 0.0, "magnetic_order": "ferromagnetic", "net_spin_moment_μB_per_formula_unit": 5.1, "largest_atomic_spin_moment_μB": 2.1}, "notes_on_the_results": {"notes": ["Relaxed YFe₃: space group R-3m, 12 atoms in the primitive cell, 14.56 Å³ per atom, 7.31 g/cm³", "Neighbours: Y1 has 18 Fe (6 at 2.90 and 12 at 3.18 Å) and 2 Y at 3.40 Å. Y2 has 12 Fe (6 at 2.90, 3 at 2.96 and 3 at 3.01 Å) and 4 Y (3 at 3.13 and 1 at 3.40 Å). Fe1 has 6 Fe at 2.51 Å and 6 Y at 2.96 Å [icosahedron]. Fe2 has 9 Fe (3 at 2.42, 3 at 2.44 and 3 at 2.90 Å) and 3 Y at 2.90 Å. Fe3 has 7 Fe (1 at 2.42, 1 at 2.44 and 5 at 2.51 Å) and 5 Y (2 at 2.90, 1 at 3.01 and 2 at 3.18 Å) [icosahedron].", "Formation energy: −0.079 eV per atom, from hcp Y (space group P6_3/mmc) and ferromagnetic bcc Fe (space group Im-3m).", "Magnetism: ferromagnetic, with a net moment of 5.10 μB per formula unit (μ₀M = 1.020 T). The moments within atomic spheres, whose radii are about 0.4 of each atom's shortest bond and so grow with it, are Y1 −0.19, Y2 −0.26, Fe1 1.77, Fe2 2.10, Fe3 1.85 μB. The opposed moments on Y are too small to count in the order's name, and over 0.5 μB they would make it ferrimagnetic.", "This is the lowest state found from 19 collinear starts. On the structure relaxed from parallel spins, rougher runs with fewer k-points give the states these energies in meV per Fe, by the share of pairs that are opposed: parallel, 0; none of Fe2–Fe3 at 2.42 Å, all at 2.44 Å and none of Fe1–Fe3 at 2.51 Å, +46; all of Fe2–Fe3 at 2.42 Å, none at 2.44 Å and none of Fe1–Fe3 at 2.51 Å, +60. With each relaxed and with the full k-points, the best other state lies 43 meV per Fe higher. The list leaves out further states, from +74 up.", "Band gap (PBE+D3): none, so it is a metal. The density of states at the Fermi level, averaged over about 0.1 eV, is 0.91 per eV per atom. Its spin polarisation is 9%, in favour of the majority spin."]}, "run_times": {"this_calculation": ["PBE+D3 single point, 14 runs: from 7 s (12 atoms, 64 k-points, spin-polarised) to 32 s (24 atoms, 98 k-points, spin-polarised, light settings) on 4 vCPUs (AMD EPYC), summing to 4.1 min.", "PBE+D3 single point, 2 runs (24 atoms, 256 k-points, spin-polarised): 13 to 19 s each on 16 vCPUs (AMD EPYC).", "PBE+D3 relaxation, 5 runs (spin-polarised): from 9 s (12 atoms, 256 k-points, 7 steps) to 27 s (24 atoms, 128 k-points, 6 steps) on 16 vCPUs, summing to 85 s.", "PBE+D3 single point, 6 runs (spin-polarised, light settings): from 17 s to 3.3 min (both of those: 12 atoms, 196 k-points) on 4 vCPUs (AMD EPYC), summing to 6.0 min.", "PBE+D3 single point (12 atoms, 196 k-points, spin-polarised, light settings): 3.5 min on 16 vCPUs (Intel Xeon).", "PBE+D3 single point, with its SCF unconverged (12 atoms, 196 k-points, spin-polarised, light settings): 5.6 min on 4 vCPUs (AMD EPYC).", "PBE+D3 single point with band energies (12 atoms, 500 k-points, bands at 150 k-points, spin-polarised): 13 s on 16 vCPUs (AMD EPYC).", "s-dftd3, D3 dispersion energies at several volumes (12 atoms): 1 s on 4 vCPUs (Intel Xeon).", "Together these used 2.6 vCPU-hours."]}}